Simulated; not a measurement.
{"formula": "V2O3F", "space_group": "Amm2", "property": "effective masses", "method": {"name": "r²SCAN+U without spin–orbit coupling or phonons, as the bare bands' conductivity masses, averaged over each edge's carriers at 300 K", "program": "The DFT code and BoltzTraP2 26.3.1"}, "notes": ["A carrier's mass is the harmonic mean over directions.", "The distance to the next band is the least at one k-point, among the states within 0.1 eV of the edge.", "A density-of-states mass is that of one band with both spins which would hold as many carriers.", "The moments are held in their order, which a real crystal may have lost at 300 K. Another order, even of nearly the same energy, can halve or double a heavy mass.", "Values are capped at 50 mₑ. A heavier mass is only rough, and the interpolation's noise can make it far too light.", "These masses can depend strongly on the U, and with the same U two codes differed by a quarter in one of our tests. Real carriers in such a crystal may hop as small polarons, which are left out.", "Coordinates of k are in the reciprocal axes of the conventional cell.", "The remaining notes are on the crystal's structure and ground state.", "In our tests on oxides, the gap in r²SCAN with a U missed measured ones by 0.5 eV on average, and was about as often too wide as too narrow.", "r²SCAN+U can choose the wrong magnetic order, or give one to a crystal that really has none."], "caution": "Some of these results are doubtful; see the notes after them.", "values": {"electron_mass_mₑ": 4.1, "electron_masses_by_direction_mₑ": {"along b": 1.5, "along c": 14, "along a": "over 50"}, "electron_density_of_states_mass_mₑ": 5.3, "effective_density_of_conduction_states_at_300_K_per_cm3": 3e+20, "conduction_bottom_at": "near k = (0.5, 0.53, 0)", "distance_to_the_next_conduction_band_of_its_spin_eV": 0.03, "distance_to_the_conduction_bottom_of_the_other_spin_eV": 1.2, "hole_mass_mₑ": 2.8, "hole_masses_by_direction_mₑ": {"along c": 1.7, "along b": 2.2, "along a": 15}, "hole_density_of_states_mass_mₑ": 1.7, "effective_density_of_valence_states_at_300_K_per_cm3": 5.7e+19, "valence_top_at": "zone-boundary point k = (0, 0, 1)", "distance_to_the_next_valence_band_of_its_spin_eV": 0.02, "distance_to_the_valence_top_of_the_other_spin_eV": 1.86}, "structure": {"cell": {"a": 11.881, "b": 6.284, "c": 6.785}, "sites": [["V", "2a", 0, 0, 0], ["V", "2b", 0.5, 0, 0.094], ["V", "4c", 0.1246, 0, 0.5487], ["V", "4c", 0.2504, 0, 0.9967], ["V", "4c", 0.3746, 0, 0.5434], ["O", "2a", 0, 0, 0.741], ["O", "2b", 0.5, 0, 0.3487], ["O", "4c", 0.2491, 0, 0.7399], ["O", "8f", 0.1254, 0.194, 0.0417], ["O", "8f", 0.3753, 0.1936, 0.0445], ["F", "2a", 0, 0, 0.3445], ["F", "2b", 0.5, 0, 0.7401], ["F", "4c", 0.2508, 0, 0.3458]], "relaxed_in": "r²SCAN+U (U = 1 eV on V)", "starting_structure": "a calculated one from the Materials Project"}, "ground_state": {"method": "r²SCAN+U", "program": "dft", "energy_above_hull_meV_per_atom": 3, "magnetic_order": "ferromagnetic"}, "notes_on_the_results": {"notes": ["Electrons, whose edge lies at a point near k = (0.5, 0.53, 0): 1.54 mₑ along b, 14.2 along c and 71 along a, with a harmonic mean of 4.08. Their density-of-states mass, that of one band with both spins which would hold as many carriers as all their valleys do, is 5.25 mₑ. At the edge's own wavevector, the next band of its spin lies 0.22 eV higher. Among the states within 0.1 eV of the edge, that vertical distance falls to about 0.03 eV. The other spin's edge lies about 1.20 eV higher.", "The gap of these bands, 0.63 eV, is well under HSE06's, 2.02, but HSE06 can overstate the gaps of such compounds, so either may be the nearer."], "on_the_method": {"known_error": "We have no test on magnets or on bands as narrow as its electrons', whose masses depend strongly on the functional and the U, and whose real carriers often hop as small polarons."}}, "run_times": {"this_property": ["r²SCAN+U single point with band energies, 6 runs (24 atoms, 144 k-points, spin-polarised): from 29 s (bands at 29 k-points) to 2.5 min (bands at 320 k-points) on 16 vCPUs, summing to 11 min.", "BoltzTraP2, band interpolation and Boltzmann transport (24 atoms, 13 bands, 550 irreducible k-points): 29 s on 4 vCPUs (AMD EPYC).", "Together these used 2.8 vCPU-hours."]}}